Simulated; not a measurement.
{"property": "cleavage", "host": "TaAl3", "host_structure": "D0₂₂", "plane": "(1 0 0)", "series": ["The cleavage of D0₂₂ TaAl3", "The cleavage of D0₂₂ crystals on (1 0 0)"], "definition": "The work of separation is the energy to part the crystal at a cut, per unit area, and so is the sum of the two new faces' energies. The rigid one moves the two sides apart with no atom relaxed, and the traction is its slope with the opening. The cut is the one with the lowest relaxed work that was found in the plane's own cell, and the lowest work also counts any wider cell that was searched. Griffith's toughness is the stress intensity at which a sharp mode-I crack on this plane releases the lowest work, by anisotropic elasticity in plane strain. It is given as a range over the directions of the crack's front. It leaves out lattice trapping and plastic flow, so a ductile metal's real toughness is far higher. The z axis is the plane's normal, so a slab's upper face is (1 0 0).", "method": "r²SCAN in VASP 6.6.1 (a patched build), on 32 atoms that are 15.3 Å thick, in a cell of 3.83 × 8.50 Å, with about 12.5 Å of vacuum once they're apart. The learned potential PET-MAD ranked 6 cuts of the plane's own cell, and searched the lowest for other forms, in 154 relaxations from shakes and bursts of heat. It searched 3 doubled cells likewise, for reconstructions and stepped cuts, in 367 more. r²SCAN then relaxed the starts that are listed, and every value and structure here is DFT's. No atom was added or removed, and a reconstruction of a longer period would be missed. Proposed forms in which a layer peels off were left out, since in a metastable crystal they begin another phase. So were clean faces on which the search's heat or hard shakes had put an atom on another element's site, or sunk one metal below another, which takes diffusion. The slab's middle, with 8 of its atoms, was held as in the crystal. The rest was relaxed on 24 k-points, and the energy is on 72 k-points, with Methfessel–Paxton smearing of 0.2 eV and, where its faces differ, a dipole correction. A relaxation had that only if the slab has a gap and its two vacuum levels differ by over 1 eV. The closed cell has the same points in the plane, and its cut was opened by lengthening its third vector, with fewer points along that as it opens, which can move the curve's tail by up to 3% of the work. All values are from plane waves to 600 eV and the PAW datasets Ta_sv_GW and Al. Stresses were corrected for the basis's Pulay stress. Moments, parallel on each face, were tried on any d elements among the atoms that lose bonds. A magnetic state is given if it's over 4 meV lower, so where moments are just setting in, a traction can be too high by a few per cent of the peak. PBEsol, RPBE and r²SCAN+rVV10 repeated the key energies, and the traction at r²SCAN's peak, as single points on its structures, strained to their own lattices, but for r²SCAN+rVV10, which is on r²SCAN's. The other functionals had the starting moments of r²SCAN's magnetic states, and tried no others. Bader's charges are from critic2. Neighbours are listed out to 3.31 Å, or to 1.22 times the nearest one's distance if that is more, and gaps are those on the k-mesh. There is no spin–orbit coupling, zero-point motion or temperature.", "known_errors": "The main method missed its check against published measurements, most of them taken from abstracts or at second hand: Griffith's toughness was off by 64% (1.3 MPa√m) at the median of 12 measured planes of metallic crystals, and too low in 9, as plastic flow adds to the real one, and the order was right in 60% of the pairs whose measurements differ by over 30%. The plane of lowest toughness was one that is seen to cleave most readily in 36 of 47 crystals. In a sample of planes, a finer k-mesh or a thicker slab moved the work by under 1%, but by 3% where a face reconstructs deeply. Single points in a second code, our DFT code, on the same structures gave most works within 2%, and all within about 4%. With dispersion a slab still attracts its images: twice the vacuum raised such functionals' works by up to 0.013 J/m², which is 3% of a layered crystal's. A harder search of the wider cells was then added wherever a wider form competes, except in metallic elements, but such a plane may have a still lower one. The traction is that of the cut of the lowest rigid work, and on the learned potential another cut's peak is over 10% lower in 4% of planes.", "rigid_work_of_separation_J_per_m2": {"r2SCAN": 4.42, "PBEsol": 4.42, "RPBE": 3.77, "r2SCAN+rVV10": 4.81}, "relaxed_work_of_separation_J_per_m2": {"r2SCAN": 4.32, "PBEsol": 4.3, "RPBE": 3.66, "r2SCAN+rVV10": 4.7}, "agreement_on_the_lowest_work": "The methods span 1.04 J/m², or 24% of their mean size.", "peak_traction_GPa": {"r2SCAN": 32.1, "PBEsol": 30.1, "RPBE": 27.4, "r2SCAN+rVV10": 32.7}, "agreement_on_the_traction": "The methods span 5.3 GPa, or 17% of their mean size.", "opening_at_the_peak_r2SCAN_ang": 0.65, "Griffith_toughness_r2SCAN_MPa_sqrt_m": [1.08, 1.09], "stiffness_along_the_normal_r2SCAN_GPa": 271, "cut": {"bonds_broken_in_the_cell": "4 Ta–Al of 2.71 Å, 4 Al–Al of 2.71 Å, 4 Ta–Al of 2.86 Å, 4 Al–Al of 2.86 Å", "outermost_atoms": "1 Ta + 3 Al on both faces", "gap_between_its_atomic_planes_ang": 1.92, "bonds_broken_per_nm2": 49.1, "rigid_work_per_broken_bond_r2SCAN_eV": 0.56}, "perfect_crystal_r2SCAN": {"space_group": "I4/mmm (139)", "conventional_cell_to_which_the_indices_refer": {"a_ang": 3.833, "c_ang": 8.496}, "atoms": [{"element": "Ta", "neighbours_ang": "4 Al at 2.710, 8 Al at 2.861", "bader_charge_e": -1.48}, {"element": "Al", "neighbours_ang": "4 Ta at 2.710, 8 Al at 2.861", "bader_charge_e": 0.59}, {"element": "Al", "neighbours_ang": "4 Al at 2.710, 4 Al at 2.861, 4 Ta at 2.861", "bader_charge_e": 0.44}]}, "rigid_opening_r2SCAN": {"columns": ["opening_ang", "energy_J_per_m2", "traction_GPa"], "rows": ["0 | 0.0 | 0.04", "0.15 | 0.117 | 14.7", "0.3 | 0.417 | 24.5", "0.45 | 0.831 | 30.0", "0.6 | 1.3 | 32.0", "0.65 | 1.461 | 32.1", "0.8 | 1.936 | 31.1", "1.05 | 2.663 | 26.5", "1.4 | 3.418 | 16.7", "1.9 | 3.967 | 6.4", "2.6 | 4.225 | 2.17", "3.6 | 4.362 | 0.78", "apart | 4.419 | –"]}, "starts_on_the_coarser_mesh_r2SCAN": [{"start": "the rigid cut", "work_J_per_m2": 4.32, "ended": "as the one given"}, {"start": "the rigid cut", "cut": {"bonds_broken_in_the_cell": "4 Ta–Al of 2.71 Å, 4 Al–Al of 2.71 Å, 4 Ta–Al of 2.86 Å, 8 Al–Al of 2.86 Å", "outermost_atoms": "1 Al on the upper face and 1 Ta + 2 Al on the lower", "shape": "it shares one atomic plane's atoms between the sides"}, "work_J_per_m2": 5.0}, {"start": "a shake of the best", "work_J_per_m2": 4.32}], "relaxed_slab_r2SCAN": {"work_function_eV": 4.38, "outermost_atoms_of_either_face": [{"element": "Al", "depth_ang": 0.0, "moved_outwards_ang": 0.01, "moved_sideways_ang": 0.07, "neighbours_ang": "2 Al at 2.693, 2 Ta at 2.810, 1 Al at 2.829, 2 Al at 2.914, 1 Ta at 2.920", "bader_charge_e": 0.28}, {"element": "Al", "depth_ang": 0.01, "moved_outwards_ang": 0.0, "moved_sideways_ang": 0.0, "neighbours_ang": "2 Ta at 2.708, 2 Al at 2.830, 4 Al at 2.914", "bader_charge_e": 0.41}, {"element": "Ta", "depth_ang": 0.11, "moved_outwards_ang": -0.1, "moved_sideways_ang": 0.0, "neighbours_ang": "2 Al at 2.654, 2 Al at 2.776, 4 Al at 2.810", "bader_charge_e": -1.4}, {"element": "Al", "depth_ang": 1.89, "moved_outwards_ang": 0.04, "moved_sideways_ang": 0.01, "neighbours_ang": "2 Al at 2.693, 2 Al at 2.731, 1 Ta at 2.776, 1 Al at 2.830, 2 Ta at 2.855, 3 Al at 2.867, 1 Ta at 2.905", "bader_charge_e": 0.61}, {"element": "Ta", "depth_ang": 1.93, "moved_outwards_ang": 0.0, "moved_sideways_ang": 0.0, "neighbours_ang": "4 Al at 2.704, 6 Al at 2.857, 2 Al at 2.920", "bader_charge_e": -1.45}], "structure": {"cell_ang": [[3.833, 0.0, 0.0], [0.0, 8.496, 0.0], [0.0, 0.0, 25.9]], "atoms_ang": ["Ta 3.833 8.496 6.353", "Al 3.833 4.248 6.253", "Al 1.916 6.443 6.241", "Al 1.916 2.052 6.241", "Ta 5.749 12.744 8.167", "Al 5.749 8.496 8.188", "Al 3.833 10.627 8.131", "Al 3.833 6.364 8.131", "Ta 7.666 16.992 10.105", "Al 7.666 12.744 10.067", "Al 5.749 14.872 10.077", "Al 5.749 10.615 10.077", "Ta 9.582 21.239 11.999", "Al 9.582 16.992 11.999", "Al 7.666 19.115 11.999", "Al 7.666 14.868 11.999", "Ta 11.499 25.487 13.916", "Al 11.499 21.239 13.916", "Al 9.582 23.363 13.916", "Al 9.582 19.115 13.916", "Ta 13.415 29.735 15.810", "Al 13.415 25.487 15.848", "Al 11.499 27.616 15.838", "Al 11.499 23.359 15.838", "Ta 15.332 33.983 17.749", "Al 15.332 29.735 17.727", "Al 13.415 31.867 17.784", "Al 13.415 27.604 17.784", "Ta 17.248 38.231 19.562", "Al 17.248 33.983 19.663", "Al 15.332 36.179 19.674", "Al 15.332 31.788 19.674"]}}, "run_times": ["r²SCAN relaxation of the crystal, in VASP (4 atoms): 631 s on 16 vCPUs (AMD EPYC).", "a search of cuts and their faces on the learned potential PET-MAD (32 atoms): 454 s on 16 vCPUs (Intel Xeon).", "r²SCAN relaxation of a slab, in VASP, 2 runs (32 atoms): 786 to 817 s each on 32 vCPUs (Intel Xeon).", "r²SCAN trial of moments, in VASP (32 atoms): 546 s on 32 vCPUs (AMD EPYC).", "r²SCAN relaxation of a slab, from a shake, in VASP (32 atoms): 697 s on 32 vCPUs (AMD EPYC).", "r²SCAN single point of a slab, in VASP, 4 runs (32 atoms): 527 to 1,807 s each on 32 vCPUs (AMD EPYC, Intel Xeon).", "r²SCAN single point of the closed cell, in VASP (32 atoms): 491 s on 32 vCPUs (AMD EPYC).", "r²SCAN single point of a partly opened cut, in VASP, 11 runs (32 atoms): 321 to 685 s each on 32 vCPUs (AMD EPYC, Intel Xeon).", "PBEsol relaxation of the crystal, in VASP (4 atoms): 64 s on 16 vCPUs (AMD EPYC).", "PBEsol single point of the closed cell, in VASP (32 atoms): 266 s on 32 vCPUs (AMD EPYC).", "PBEsol single point of a slab, in VASP, 2 runs (32 atoms): 304 to 318 s each on 32 vCPUs (AMD EPYC).", "PBEsol single point of a partly opened cut, in VASP (32 atoms): 310 s on 32 vCPUs (AMD EPYC).", "RPBE relaxation of the crystal, in VASP (4 atoms): 93 s on 16 vCPUs (AMD EPYC).", "RPBE single point of the closed cell, in VASP (32 atoms): 138 s on 32 vCPUs (AMD EPYC).", "RPBE single point of a slab, in VASP, 2 runs (32 atoms): 354 to 384 s each on 32 vCPUs (Intel Xeon).", "RPBE single point of a partly opened cut, in VASP (32 atoms): 341 s on 32 vCPUs (Intel Xeon).", "r²SCAN+rVV10 single point of the closed cell, in VASP (32 atoms): 439 s on 32 vCPUs (AMD EPYC).", "r²SCAN+rVV10 single point of a slab, in VASP, 2 runs (32 atoms): 717 to 755 s each on 32 vCPUs (Intel Xeon).", "r²SCAN+rVV10 single point of a partly opened cut, in VASP (32 atoms): 525 s on 32 vCPUs (AMD EPYC).", "a search of faces in a wider cell on the learned potential PET-MAD, 3 runs (64 atoms): 659 to 761 s each on 16 vCPUs (AMD EPYC).", "r²SCAN phonons and stiffness of the unstrained crystal, in VASP (32 atoms): 1,838 s on 32 vCPUs (Intel Xeon)."]}